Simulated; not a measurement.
{"formula": "CrRh2", "space_group": "Cmcm", "property": "relaxed structure and formation energy", "method": {"name": "r²SCAN", "program": "dft", "known_error": "On magnetic metals in our tests, it missed measured formation enthalpies by 0.08 eV per atom and volumes by 2% on average. Its competing phases and elements may have used any of our builds. Put on one zero, their energies agreed within 0.13 meV per atom in nine of ten, but about one magnetic run in fifty ended in another state."}, "notes": ["A learned potential took the relaxation's first steps, and DFT finished it. No distortion of lower symmetry was looked for, except any that an order of spins or orbitals brings, so the crystal may be unstable against one.", "The hull is built from a list of measured and predicted phases of these elements, in the same method. Most of those were relaxed by a learned potential and then loosely by DFT, which in a few left the potential's cell as it was.", "In our tests the cohesive energies of 22 transition metals missed by 0.4 eV per atom on average, and a compound carries its elements' errors in proportion.", "The states at the Fermi level are averaged over about 0.1 eV.", "A label such as Rh1 counts that element's sites, in the structure's order.", "The formation energy is relative to antiferromagnetic bcc Cr and fcc Rh.", "r²SCAN puts the magnetic metals Cr, Fe and Co too low in energy beside many of their compounds, so one that has been made can seem unstable, most of all where that element is among its competing phases. In our tests, the formation energies of CoSb, Co₂P, Zr₂Co, HfCo₂, FeGe, FeSi and Cr₃Si lay about 0.1 to 0.2 eV per atom above measured ones, but those of Pt's alloys with Cr or Fe (CrPt₃, FePt, FePt₃ and Fe₃Pt) lay about as far below.", "r²SCAN can give a metal moments that are too large, or that the real one lacks, and can choose the wrong order.", "r²SCAN's large moments on Cr made several metals' volumes over 5% too large in our tests."], "values": {"formation_energy_eV_per_atom": -0.106, "energy_above_hull_meV_per_atom": 47, "cohesive_energy_eV_per_atom": 4.9, "band_gap_eV": 0.0, "states_at_fermi_level_per_eV_per_atom": 0.88, "unenhanced_sommerfeld_coefficient_mJ_per_K2_per_mol_of_atoms": 2.07, "density_g_per_cm3": 10.56, "volume_Å3_per_atom": 13.51, "magnetic_order": "antiferromagnetic", "kind_of_order_is_decided_in_this_method": true, "net_moment_μB_per_formula_unit": 0.0, "dimensions_of_bonding": 3, "is_polar": false, "nearest_neighbours_Å": {"Rh–Rh": 2.63, "Cr–Rh": 2.65}, "neighbours": {"Cr": "10 Rh at 2.65 to 2.69 Å and 2 Cr at 2.71 Å [anticuboctahedron]", "Rh1": "6 Rh (2 at 2.65, 2 at 2.71 and 2 at 2.73 Å) and 6 Cr (4 at 2.66 and 2 at 2.67 Å) [anticuboctahedron]", "Rh2": "8 Rh (4 at 2.63, 2 at 2.71 and 2 at 2.73 Å) and 4 Cr (2 at 2.65 and 2 at 2.69 Å) [anticuboctahedron]"}, "lowest_mixture_of_other_formulas": [{"formula": "CrRh3", "space_group": "Pm-3m", "share_of_atoms": 0.667, "formation_energy_eV_per_atom": -0.155, "structure_is_from": "the Materials Project"}, {"formula": "CrRh", "space_group": "P4/mmm", "share_of_atoms": 0.333, "formation_energy_eV_per_atom": -0.15, "structure_is_by_analogy": true}], "energy_above_that_mixture_meV_per_atom": 47}, "structure": {"cell": {"a": 2.706, "b": 13.884, "c": 4.316}, "sites": [["Cr", "4c", 0, 0.1102, 0.25], ["Rh", "4c", 0, 0.4447, 0.25], ["Rh", "4c", 0, 0.7743, 0.25]], "relaxed_in": "r²SCAN", "before_relaxation": {"source": "a calculated one from the Alexandria database", "space_group": "Cmcm", "cell": {"a": 2.703, "b": 13.889, "c": 4.262}, "sites": [["Cr", "4c", 0, 0.1115, 0.25], ["Rh", "4c", 0, 0.4441, 0.25], ["Rh", "4c", 0, 0.7751, 0.25]]}}, "notes_on_the_results": {"notes": ["Another structure of this formula, one from Alexandria in space group Pnma, lies 5 meV per atom above the crystal, which counts as a tie, and has nearly the same volume."]}, "run_times": {"relaxation_and_ground_state": ["The learned potential PET-OMat, first guess at the structure, which DFT may not use (6 atoms): 10 s on 4 vCPUs (AMD EPYC).", "r²SCAN single point, 2 runs (6 atoms, spin-polarised): 23 s (120 k-points) and 48 s (560 k-points, light settings) on 4 vCPUs (Intel Xeon).", "r²SCAN relaxation, 5 runs (spin-polarised): from 10 s (6 atoms, 1,080 k-points, 4 steps) to 34 s (12 atoms, 240 k-points, 6 steps) on 16 vCPUs, summing to 2.0 min.", "r²SCAN single point, 8 runs (6 atoms): from 10 s (560 k-points, light settings) to 40 s (1,080 k-points, spin-polarised) on 4 vCPUs (Intel Xeon), summing to 3.1 min.", "r²SCAN single point, 10 runs (spin-polarised): from 9 s (12 atoms, 270 k-points, light settings) to 81 s (24 atoms, 200 k-points, light settings) on 16 vCPUs, summing to 3.9 min.", "r²SCAN single point with band energies (12 atoms, 540 k-points, bands at 374 k-points, spin-polarised): 23 s on 16 vCPUs (AMD EPYC).", "Together these used 2.0 vCPU-hours."]}}